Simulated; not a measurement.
{"formula": "C4O2SCl4", "space_group": "C2/c", "property": "electric field gradients and quadrupole couplings", "method": {"name": "r²SCAN+rVV10", "program": "dft", "known_error": "In our tests on 74 crystals, 83 quadrupole couplings of various elements lay typically 10% from the measured ones, and within 25% four times in five, though small ones can be far off."}, "notes": ["The gradients are for atoms at rest. Vzz is the tensor's principal value of largest size. A coupling is the size of eQVzz/h, for the isotope's tabulated quadrupole moment Q (Stone, IAEA, INDC(NDS)-0833, 2021). A site's number counts its element's sites in the structure's order.", "The remaining notes are on the crystal's structure and ground state.", "In a crystal of molecules, the gap in r²SCAN+rVV10 was typically 35 to 45% narrower than by G₀W₀ in our tests."], "caution": "Some of these results are doubtful; see the notes after them.", "values": {"sites": {"C1": {"Vzz_1e21_V_per_m2": 2.61, "asymmetry": 0.27}, "C2": {"Vzz_1e21_V_per_m2": -2.27, "asymmetry": 0.96}, "C3": {"Vzz_1e21_V_per_m2": -2.21, "asymmetry": 0.78}, "C4": {"Vzz_1e21_V_per_m2": 2.76, "asymmetry": 0.21}, "O1": {"Vzz_1e21_V_per_m2": 11.6, "asymmetry": 0.07, "isotope": "17O", "quadrupole_coupling_size_MHz": 7.18, "highest_NQR_line_MHz": 2.15}, "O2": {"Vzz_1e21_V_per_m2": 11.5, "asymmetry": 0.03, "isotope": "17O", "quadrupole_coupling_size_MHz": 7.13, "highest_NQR_line_MHz": 2.14}, "S": {"Vzz_1e21_V_per_m2": 1.07, "asymmetry": 0.79, "isotope": "33S", "quadrupole_coupling_size_MHz": 1.8, "highest_NQR_line_MHz": 0.99}, "Cl1": {"Vzz_1e21_V_per_m2": 38.1, "asymmetry": 0.12, "Vzz_axis": "towards a neighbouring C", "isotope": "35Cl", "quadrupole_coupling_size_MHz": 75.2, "highest_NQR_line_MHz": 37.7}, "Cl2": {"Vzz_1e21_V_per_m2": 37.2, "asymmetry": 0.19, "Vzz_axis": "towards a neighbouring C", "isotope": "35Cl", "quadrupole_coupling_size_MHz": 73.5, "highest_NQR_line_MHz": 37.0}, "Cl3": {"Vzz_1e21_V_per_m2": 37.4, "asymmetry": 0.2, "Vzz_axis": "towards a neighbouring C", "isotope": "35Cl", "quadrupole_coupling_size_MHz": 73.8, "highest_NQR_line_MHz": 37.1}, "Cl4": {"Vzz_1e21_V_per_m2": 38.2, "asymmetry": 0.11, "Vzz_axis": "towards a neighbouring C", "isotope": "35Cl", "quadrupole_coupling_size_MHz": 75.4, "highest_NQR_line_MHz": 37.8}}}, "structure": {"cell": {"a": 18.113, "b": 7.782, "c": 11.605, "beta": 92.98}, "sites": [["C", "8f", 0.0972, 0.2269, 0.0377], ["C", "8f", 0.099, 0.0545, 0.0401], ["C", "8f", 0.1417, 0.0239, 0.4487], ["C", "8f", 0.1693, 0.0901, 0.8755], ["O", "8f", 0.0865, 0.368, 0.8318], ["O", "8f", 0.2055, 0.4054, 0.9433], ["S", "8f", 0.1418, 0.3011, 0.9135], ["Cl", "8f", 0.0522, 0.3676, 0.1179], ["Cl", "8f", 0.0542, 0.0698, 0.6338], ["Cl", "8f", 0.1561, 0.2379, 0.4439], ["Cl", "8f", 0.2282, 0.0602, 0.7703]], "relaxed_in": "r²SCAN+rVV10", "starting_structure": "a measured one from the Crystallography Open Database"}, "ground_state": {"method": "r²SCAN+rVV10", "program": "dft", "energy_above_hull_meV_per_atom": 307, "magnetic_order": "none"}, "notes_on_the_results": {"notes": ["By Löwdin's projections, Cl1's p orbital along the axis of Vzz holds 1.21 electrons, and the two across it 1.90 each on average; Cl3's p orbital along the axis of Vzz holds 1.22 electrons, and the two across it 1.91 each on average; Cl4's p orbital along the axis of Vzz holds 1.21 electrons, and the two across it 1.91 each on average. These counts move charge from anions to cations, so they compare only between sites with like neighbours, and to about 0.03 electron. In our tests such counts followed large changes of a gradient, but not always those of about 10%.", "Where the asymmetry is near 1, Vzz's sign and axis say little."]}, "run_times": {"this_property": ["r²SCAN+rVV10 single point with electric field gradients (44 atoms, 48 k-points): 21 s on 16 vCPUs (AMD EPYC).", "r²SCAN+rVV10 single point (44 atoms, 48 k-points): 30 s on 16 vCPUs (AMD EPYC).", "Together these used 14 vCPU-minutes."]}}